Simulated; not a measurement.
{"fragment": "CH3CH2CH2", "formula": "C3H7", "face": "tetragonal WSi₂(112)", "about": "Part of a network of reactions for the thermal atomic layer deposition of WSi2 on itself. The slab was cut from the crystal at rev-vdW-DF2's lattice (a = 3.226, c = 7.858 Å), and is 8.4 Å thick, with its lowest 57% of atoms held and Si outermost. In rev-vdW-DF2 it had the lowest surface energy of 19 endings of 9 low-index faces that aren't polar, each in its smallest cell, at chemical potentials midway between those of the film's equilibria with its two neighbouring solids. In rev-vdW-DF2's tests of this slab with Cl, CO and an adatom, a finer k-mesh than the energies' moved an energy of adsorption by up to 0.005 eV (0.3%), a wider cell (where the site was the same) by 0.04 eV (2.4%), and more held layers by 0.09 eV (5.5%), where the percentages are of those energies' mean size. Its outer atoms shift off their symmetric places, in patterns that lie within 0.02 eV a cell of one another. The film is taken to be this form of the crystal, though it may grow in another, or be amorphous.", "method": "Plane-wave PAW DFT. rev-vdW-DF2 made the structures and vibrations, from starts that learned potentials proposed, and r²SCAN+rVV10, optB88-vdW and RPBE are single points on those structures. optB88-vdW is close kin to rev-vdW-DF2, so their agreement shows little, and RPBE has no dispersion, so it binds large fragments too weakly. A star marks what is adsorbed. Each fragment is alone in its cell on a clean face, where a film that grows is crowded and rough. Energies are electronic, with no zero-point energy unless they say so. The slab is W24Si60, with its lowest 48 atoms held, in a cell of 1.24 nm² by 27.5 Å, with a dipole correction. Its k-mesh is 2×2 shifted for structures and 3×3 for energies, which are extrapolated from a Gaussian smearing of 0.2 eV. Each energy had a search for lower electronic states. rev-vdW-DF2's also tested for a magnet, and the other methods have spin only where it found one. Free molecules and solids were relaxed in rev-vdW-DF2 too, in cells and meshes of their own, and each method has one cutoff for them and the slab. Atoms count as bonded within 1.22 times the sum of their covalent radii plus 0.1 Å, and hollows of different stacking aren't told apart. Wavenumbers are with the slab held still, so by the reduced mass the stretch of a bond to one of its atoms is too low, by up to about half where that atom is much the lighter.", "search": "The learned potential PET-MAD relaxed 112 starts, which were made by docking it at random sites. It then tried 64 changes to the lowest. Another learned potential relaxed 144 more starts. DFT relaxed 5 of the proposed structures.", "known_errors": ["Against 9 binding energies of H, O and small molecules on Ru, Rh and Ir, derived from measurements, the mean absolute error was 0.33 eV (29% of the mean size) in rev-vdW-DF2, 0.49 (43%) in r²SCAN+rVV10, 0.33 (29%) in optB88-vdW and 0.29 (25%) in RPBE. In rev-vdW-DF2, all of them were too strong. RPBE's error is mostly that of NH₃ and two alkanes, which it binds too weakly or not at all. In rev-vdW-DF2, 7 differences between them of over 0.2 eV (0.61 on average) were 25% off, and 100% had the right sign. So rev-vdW-DF2 missed our pass mark (0.2 eV and 25%, with differences under 50% off and 85% right in sign). Trends between faces are barely tested. No measured case had a halogen, a precursor or a large ligand, or was on Mo or a compound.", "A random 75 early fragments were searched again, about three times as hard and from another seed. In rev-vdW-DF2 that found a state over 0.1 eV lower (3% of a mean formation energy) in 6 of them, by at most 0.8 eV. The larger ones among them had had about 50 to 65 starts on PET-MAD, where later ones have 112."], "formation_energy_eV": {"reaction": "3 CH4(g) → CH3CH2CH2* + 2.5 H2(g)", "rev-vdW-DF2": 0.73, "r²SCAN+rVV10": 0.82, "optB88-vdW": 0.67, "RPBE": 1.6, "range": "0.93 eV, 97% of their mean size (0.15 eV without RPBE)", "signs": "agree"}, "in_rev-vdW-DF2": {"bonded": "C to 1 Si", "bonds_to_the_slab_Å": {"C1–Si(s)": [1.92]}, "own_bonds_Å": {"C1–C4": 1.53, "C4–C7": 1.53}, "bader_charge_e": -0.62, "bader_charges_e": {"C1": -0.65, "C4": 0.06, "C7": 0.02}, "work_function_eV": {"clean": 4.63, "with_it": 4.39}, "largest_move_of_a_slab_atom_Å": 0.14, "poses_and_their_eV_above_it_on_the_structures_mesh": [["C to 1 Si", 0.0], ["C to 1 Si", 0.02]], "structure_Å": "C1 0.00 0.00 2.04; H2 -0.37 -0.97 2.41; H3 -0.81 0.73 2.20; C4 1.26 0.43 2.79; H5 1.63 1.38 2.37; H6 0.99 0.66 3.84; C7 2.37 -0.61 2.77; H8 2.70 -0.82 1.73; H9 2.03 -1.57 3.20; H10 3.25 -0.28 3.34; Si(s) 0.17 -0.13 0.14"}, "run_times": ["a search for a fragment's poses with the learned potential PET-MAD (94 atoms): 702 s on 16 vCPUs (Intel Xeon).", "relaxations with a learned potential, and not DFT (94 atoms): 29 s on one shared H100.", "rev-vdW-DF2 relaxation of a slab, 6 runs (84 to 94 atoms): 26 to 308 s each on 16 vCPUs (AMD EPYC, Intel Xeon).", "rev-vdW-DF2 single point on a slab, with a search for lower electronic states, 3 runs (84 to 94 atoms): 15 to 298 s each on 16 vCPUs (AMD EPYC).", "r²SCAN+rVV10 single point on a slab, with a search for lower electronic states, 2 runs (84 to 94 atoms): 90 to 265 s each on 16 vCPUs (AMD EPYC, Intel Xeon).", "optB88-vdW single point on a slab, with a search for lower electronic states, 2 runs (84 to 94 atoms): 30 to 44 s each on 16 vCPUs (AMD EPYC).", "RPBE single point on a slab, with a search for lower electronic states, 2 runs (84 to 94 atoms): 39 to 69 s each on 16 vCPUs (Intel Xeon).", "rev-vdW-DF2 force constants of an adsorbate by finite differences in the DFT code, 2 runs (94 atoms): 436 to 1,140 s each on 16 vCPUs (AMD EPYC, Intel Xeon)."]}